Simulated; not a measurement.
{"formula": "RbFe2Se3", "space_group": "Cmcm", "property": "band gap and magnetic moments under pressure", "method": {"name": "r²SCAN+rVV10, from cells of slightly less and more volume with the shape and atoms relaxed, at 0 K", "program": "dft", "known_error": "In our tests of r²SCAN on nine mostly stiff crystals without moments, the gap's dE/d ln V was on average 1.0 eV from the measured one and its dE/dP 7 meV per GPa, though a soft crystal's error per GPa can be many times that, and those tests say nothing of a magnet's slopes."}, "notes": ["The remaining notes are on the crystal's structure and ground state.", "Without a U, the gap in r²SCAN+rVV10 of a compound with moments on an open d shell can be several times too narrow.", "r²SCAN+rVV10 can choose the wrong magnetic order, or give one to a crystal that really has none."], "structure": {"cell": {"a": 9.405, "b": 11.617, "c": 5.692}, "sites": [["Rb", "4c", 0, 0.1645, 0.25], ["Fe", "8e", 0.357, 0, 0], ["Se", "4c", 0, 0.6246, 0.25], ["Se", "8g", 0.2207, 0.8846, 0.25]], "relaxed_in": "r²SCAN+rVV10", "starting_structure": "a calculated one from the Materials Project"}, "values": {"gap_slope_with_pressure_meV_per_GPa": -56.4, "gap_slope_with_log_volume_eV": 1.21, "least_direct_gap_slope_with_log_volume_eV": 1.18, "log_moment_slope_with_log_volume": 0.21, "hydrostatic_bulk_modulus_GPa": 21.5}, "ground_state": {"method": "r²SCAN+rVV10", "program": "dft", "energy_above_hull_meV_per_atom": 0, "band_gap_eV": 1.2, "magnetic_order": "antiferromagnetic"}, "notes_on_the_results": {"notes": ["With 2% less and more volume (steps of 0.02 in ln V), and the shape and atoms relaxed, in the same magnetic order, the pressure changes by +0.46 and −0.40 GPa, which is a bulk modulus of 21.5 GPa. Each 1% of volume changes a by 0.30%, b by 0.53% and c by 0.17%.", "The r²SCAN+rVV10 gap changes by −25 meV when squeezed and by +24 meV when stretched, so dE/d ln V is 1.21 eV and dE/dP is −56.4 meV per GPa.", "The least direct gap changes by −24 meV when squeezed and by +23 meV when stretched, so its dE/d ln V is 1.18 eV and its dE/dP is −54.7 meV per GPa.", "The integral of the spin density's size, which is 1.18 μB per atom, changes by −0.43% when squeezed and by +0.40% when stretched, so d ln m/d ln V is 0.21."]}, "run_times": {"this_property": ["r²SCAN+rVV10 relaxation in a fixed cell, 7 runs (24 atoms, 60 k-points, spin-polarised): from 35 s (2 steps) to 76 s (4 steps) on 16 vCPUs (AMD EPYC), summing to 6.7 min.", "r²SCAN+rVV10 single point with band energies, 3 runs (24 atoms, 60 k-points, bands at 36 k-points, spin-polarised): 43 to 47 s each on 16 vCPUs (AMD EPYC), summing to 2.2 min.", "Together these used 2.4 vCPU-hours."]}}